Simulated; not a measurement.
{"formula": "BaEuZnTe3", "space_group": "Cmcm", "property": "orbital make-up of the electronic states", "method": {"name": "r²SCAN+rVV10, with Löwdin's projections of the states", "program": "our DFT code", "known_error": "In our tests on 61 crystals, our DFT code and VASP agreed within 0.05 eV on a centre and 1 point on a share nine times in ten, but another choice of orbitals often changes a share by 10 to 60% of itself, and typically moves a centre by 0.1 eV, or by 0.3 for an early metal's d and 0.7 for a metal's p."}, "notes": ["Our DFT code projects the states on free atoms' orbitals, made orthogonal by Löwdin's method, and our own script averages over energy, so counts and shares are approximate.", "A shell's centre is the mean energy of the middle 80% of its filled states, over all its element's atoms, and its marks are the means around their 10% and 90% points. Its count includes its share of the bonds, so a formally empty shell has one too.", "In our tests against measurement (in arXiv:1505.05245 and arXiv:2007.11150), r²SCAN put the d states of Zn and Cd 1.6 to 3.2 eV too high.", "Energies are from the Fermi level, and states are counted down to −12 eV, or −17 for Ba 5p, Eu 5d, Zn 3d, Te 5s and Te 5p. A shell may have gaps between its marks, so its centre is a mean and needn't be a level. Weight in a distant band can pull a mark far out, and the centre too.", "Densities of states are of both spins, and are converged to about 5%, except beside narrow peaks and in dips. Those at the Fermi level are averaged over about 0.1 eV, so beside a steep edge they take in its tail.", "The rest of the states lies in shells that aren't named, such as most elements' outer s, or in no orbital, as between the atoms. Most metals' empty p shells aren't projected on, so their neighbours' counts and shares take in part of that weight.", "The empty d shell of Ba is projected on for the shares, and not for the counts.", "The d shells of Ba and Eu are wide enough to take in part of the neighbours' states, so their weight in the filled states and at the Fermi level can be too high.", "These states are calculated without spin–orbit coupling, which would split Ba 5p, Eu 4f and Te 5p.", "The remaining notes are on the crystal's structure and ground state.", "r²SCAN can make the volume of a compound of divalent Eu 5% too small."], "caution": "Some of these results are doubtful; see the notes after them.", "structure": {"cell": {"a": 4.537, "b": 14.949, "c": 12.031}, "sites": [["Ba", "4c", 0, 0.2516, 0.25], ["Eu", "4a", 0, 0, 0], ["Zn", "4c", 0, 0.5384, 0.25], ["Te", "4c", 0, 0.9303, 0.25], ["Te", "8f", 0, 0.3566, 0.5729]], "relaxed_in": "r²SCAN+rVV10", "starting_structure": "a calculated one from the Open Quantum Materials Database"}, "values": {"filled_shells": {"Ba 5p": {"electrons_per_atom": 6.0, "centre_eV": -14.69, "lower_mark_eV": -14.8, "upper_mark_eV": -14.2}, "Eu 5d": {"electrons_per_atom": 1.6, "centre_eV": null, "lower_mark_eV": null, "upper_mark_eV": -2.5}, "Eu 4f": {"electrons_per_atom": 6.9, "centre_eV": -0.16, "lower_mark_eV": -0.2, "upper_mark_eV": -0.1}, "Zn 3d": {"electrons_per_atom": 10.0, "centre_eV": -8.39, "lower_mark_eV": -8.5, "upper_mark_eV": -8.3}, "Te 5s": {"electrons_per_atom": 1.8, "centre_eV": -11.83, "lower_mark_eV": -12.4, "upper_mark_eV": -10.2}, "Te 5p": {"electrons_per_atom": 4.9, "centre_eV": -3.25, "lower_mark_eV": -5.0, "upper_mark_eV": -2.2}}, "states_at_the_fermi_level_per_eV_per_atom": 0.082, "mean_states_per_eV_per_atom_in_ranges_from_the_fermi_level": {"−1.5 to 0 eV": 0.78, "−0.3 to 0 eV": 3.88, "0 to 0.3 eV": 0.031, "0 to 1.5 eV": 0.33}, "shares_at_the_fermi_level_percent": {"Eu 4f": 95, "Te 5p": 2, "Ba 5d": 1, "Eu 5d": 1, "the rest": 1}, "states_at_the_fermi_level_per_eV_per_atom_of_its_element": {"Ba 5d": 0.004, "Eu 5d": 0.003, "Eu 4f": 0.47, "Zn 3d": 0.0, "Te 5s": 0.0, "Te 5p": 0.004}}, "ground_state": {"method": "r²SCAN+rVV10", "program": "our DFT code", "energy_above_hull_meV_per_atom": 31, "magnetic_order": "ferromagnetic", "kind_of_order_is_decided_in_this_method": false}, "notes_on_the_results": {"notes": ["Part of Eu 5d lies far down, among the s bands, which pull its lower mark down to −11.9 eV, and can pull its centre too, which comes out at −4.81 eV, so neither is given as a value.", "Averaged over about 0.1 eV, the curve that gives the ranges' means has 0.867 at its own Fermi level, so the figures at the Fermi level depend much on how the states are smeared and sampled.", "Within 1.5 eV of the Fermi level the density of states, per eV and atom and averaged over about 0.1 eV, is highest (5.58) at −0.15 eV. It stays above half of that from −0.28 to −0.08 eV. Unaveraged, it is under 0.002, as in a gap or a very light band, from about −1.59 to −0.34 eV.", "The remaining notes are on the crystal's structure and ground state.", "The magnetic order is undecided, since the lowest states are too close to rank with confidence.", "r²SCAN puts europium's filled 4f states too high, which often closes a gap, and then makes its magnetic order unreliable. In that functional the crystal's electrons nearly fill whole bands, so the real one may well be a semiconductor.", "r²SCAN+rVV10 can choose the wrong magnetic order in a metal."]}, "run_times": {"this_property": ["Our DFT code, r²SCAN+rVV10 single point with density of states, 2 runs (12 atoms, 192 k-points, 1,350-point k-mesh for the density of states, spin-polarised): 3.6 to 4.1 min each on 16 vCPUs (Intel Xeon).", "Of these, the runs added for the analysis of the shells (methods run: r²SCAN+rVV10) used 65 vCPU-minutes.", "Of these, the runs added for the analysis of the Fermi level (methods run: r²SCAN+rVV10) used 58 vCPU-minutes.", "A calculation may also rest on runs that weren't added for it."]}}